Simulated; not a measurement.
{"formula": "Cu2HgGeTeS3", "space_group": "Cm", "property": "dielectric response", "method": {"name": "r²SCAN perturbation theory, at 0 K", "program": "dft", "known_error": "In our tests against measurements, in r²SCAN, electronic permittivities were typically 5% off (81 crystals)."}, "notes": ["The values leave out spin–orbit coupling.", "The remaining notes are on the crystal's structure and ground state.", "r²SCAN puts Cu's and Ag's filled d levels too high, so such a compound's gap is typically 0.6 to 1.1 eV too narrow, and can close."], "caution": "Some of these results are doubtful; see the notes after them.", "structure": {"cell": {"a": 8.054, "b": 8.013, "c": 6.686, "beta": 125.65}, "sites": [["Cu", "4b", 0, 0.223, 0], ["Hg", "2a", 0.4894, 0, 0.4715], ["Ge", "2a", 0.9614, 0, 0.4617], ["Te", "2a", 0.3535, 0, 0.764], ["S", "2a", 0.8818, 0, 0.7364], ["S", "4b", 0.3461, 0.2755, 0.2049]], "relaxed_in": "r²SCAN", "starting_structure": "a calculated one from the Open Quantum Materials Database"}, "values": {"static_permittivity": null, "electronic_permittivity": null, "ionic_permittivity": null, "refractive_index": null, "principal_refractive_indices": null, "birefringence": null, "reflectance_below_the_gap": null, "electronic_polarisability_Å3_per_formula_unit": null, "static_permittivity_tensor": null, "electronic_permittivity_tensor": null, "born_charges_e": null, "infrared_active_frequencies_cm-1": null, "permittivity_that_each_adds": null, "other_optical_frequencies_cm-1": null, "highest_polar_longitudinal_frequency_cm-1": null}, "ground_state": {"method": "r²SCAN", "program": "dft", "energy_above_hull_meV_per_atom": 73, "magnetic_order": "none"}, "notes_on_the_results": {"notes": ["The k-mesh may be coarse for the vibrations. It wasn't refined further, since a small error in their forces would change the static permittivity by under 4%.", "The numbers that follow are only as calculated, and are too unsure to count as results. In r²SCAN the least direct gap is only 0.20 eV, under our limit of 0.3 eV, below which the response to a field may not be converged.", "Electronic permittivity ε∞, with the ions held: 12.05 along b, and from 12.34 to 12.98 in the plane of a and c, with a mean of 12.46. Well below the gap and above the vibrations, the mean gives a refractive index of 3.530, and the birefringence is 0.130. The least direct gap is only 0.20 eV in r²SCAN, whose gaps are usually too narrow, so the electronic permittivity and the figures that follow from it may be too large. In our tests r²SCAN's ε∞ was 7% above measurement in GaAs, but 29% in Cu₂O, whose band edge has d states.", "Born charges in e, as means over directions: Cu +0.93, Hg +2.81 (principal values +2.27, +3.07 and +3.08), Ge +2.84, Te −1.10 (principal values −1.89, −1.08 and −0.35), S1 −2.08 (principal values −3.29, −1.92 and −1.03), S2 −2.16 (principal values −3.34, −1.85 and −1.29).", "Static permittivity, with the ions free and the cell held: 20.9 along b, and from 15.4 to 17.4 in the plane of a and c, with a mean of 17.9. Of the 5.44 that the ions add to the mean permittivity, 1.26 comes from the vibration at 34 cm⁻¹ (kinetic energy 57% Hg, 20% Cu and 17% Te), 0.63 from that at 225 cm⁻¹ (84% S) and 0.44 from that at 45 cm⁻¹ (48% Hg and 30% Cu). The polar vibrations' mean frequency, weighted by what each adds and taken over inverse squares, is 60 cm⁻¹.", "Optical vibrations at Γ, without the longitudinal shift, run from 34 to 351 cm⁻¹, and number 21. The lowest optical vibration's kinetic energy is 57% Hg, 20% Cu and 17% Te, and the highest one's 72% S and 28% Ge. With the field that a long polar wave brings, the highest frequency in any direction is 361 cm⁻¹."]}, "run_times": {"this_property": ["r²SCAN DFPT Γ-point phonons, permittivity and Born charges with their ground state (8 atoms, 245 k-points, further k-points of its own for the field's response): 4.8 min on 16 vCPUs (AMD EPYC)."]}}